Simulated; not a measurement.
{"formula": "TiNi3", "space_group": "P6_3/mmc", "property": "phonon spectrum", "method": {"name": "harmonic phonons by finite displacements in r²SCAN", "program": "The DFT code for the forces and phonopy 4.13 for the interpolation, with our own scripts for the force constants and sums", "known_error": "In our tests on crystals that r²SCAN makes metals without moments, the entropy at 298 K was typically 2% from the measured one and at worst 13% too low (13 crystals), the highest optical frequency at Γ, without any longitudinal shift, typically 4% and at worst 14% (14), and the zone's boundary wasn't tested."}, "notes": ["The force constants are from frozen waves at 8 distinct wavevectors, on a superlattice that is at least 16 Å across.", "The k-mesh stands for a supercell 40 Å across, and not the 48 or more that we aim at in a metal, to keep within our limits on one calculation's memory and time.", "The electrons are smeared by 0.15 eV, which weakens any anomaly that comes from the Fermi surface.", "The sums over the modes are given whether or not the crystal survives to each temperature, and leave out anharmonicity, thermal expansion and the electrons' part.", "The k-points can move a metal's low modes far: in our tests a denser mesh raised one by half in one metal, and made a large imaginary one real in another.", "An instability that the Fermi surface causes between the calculated wavevectors could be missed, as could a weak one to a uniform strain.", "The Debye temperature is that of a Debye spectrum with the same mean frequency, and can lie far from the usual one, which rests on the sound waves.", "The dispersion's lines are in the reciprocal axes of the conventional cell, and run from Γ up to the wave that doubles the primitive cell. A point with * is interpolated, which is least sure for the lowest branches, and can make a real mode imaginary."], "structure": {"cell": {"a": 5.053, "c": 8.237}, "sites": [["Ti", "2a", 0, 0, 0], ["Ti", "2c", "1/3", "2/3", 0.25], ["Ni", "6g", 0.5, 0, 0], ["Ni", "6h", 0.8278, 0.6556, 0.25]], "relaxed_in": "r²SCAN", "starting_structure": "a measured one from the Crystallography Open Database"}, "values": {"has_imaginary_modes": false, "highest_frequency_cm-1": 302, "optical_frequencies_at_gamma_cm-1": [111, 111, 126, 126, 145, 146, 146, 164, 165, 165, 172, 172, 189, 190, 190, 194, 194, 195, 195, 200, 208, 215, 215, 219, 219, 224, 224, 226, 233, 233, 234, 271, 271, 273, 273, 273, 273, 279, 282, 284, 284, 289, 289, 292, 299], "frequencies_at_zone_boundary_cm-1": {"A": [65, 65, 65, 65, 134, 134, 153, 153, 153, 153, 163, 163, 163, 163, 172, 172, 181, 181, 186, 186, 186, 186, 209, 209, 209, 209, 216, 216, 224, 224, 224, 224, 245, 245, 278, 278, 278, 278, 282, 282, 282, 282, 282, 282, 291, 291, 295, 295], "M": [113, 117, 118, 121, 154, 163, 163, 170, 175, 178, 180, 180, 183, 186, 187, 193, 194, 195, 196, 201, 202, 206, 206, 207, 213, 218, 228, 230, 239, 239, 241, 245, 253, 256, 256, 258, 268, 268, 269, 270, 271, 271, 275, 278, 278, 280, 283, 294], "L": [131, 131, 136, 136, 137, 137, 144, 144, 174, 174, 175, 175, 184, 184, 195, 195, 199, 199, 199, 199, 218, 218, 218, 218, 220, 220, 220, 220, 236, 236, 237, 237, 253, 253, 260, 260, 269, 269, 270, 270, 271, 271, 273, 273, 279, 279, 291, 291]}, "dispersion_cm-1": {"(ζ, 0, 0)": {"ζ = 0": [0, 0, 0, 111, 111, 126, 126, 145, 146, 146, 164, 165, 165, 172, 172, 189, 190, 190, 194, 194, 195, 195, 200, 208, 215, 215, 219, 219, 224, 224, 226, 233, 233, 234, 271, 271, 273, 273, 273, 273, 279, 282, 284, 284, 289, 289, 292, 299], "ζ = 1/4": [62, 66, 121, 129, 138, 145, 149, 151, 152, 169, 174, 174, 174, 175, 182, 186, 188, 192, 192, 193, 198, 201, 204, 207, 215, 218, 220, 225, 228, 230, 233, 241, 243, 244, 263, 265, 266, 269, 270, 274, 276, 280, 285, 285, 286, 291, 294, 301], "ζ = 1/2": [113, 117, 118, 121, 154, 163, 163, 170, 175, 178, 180, 180, 183, 186, 187, 193, 194, 195, 196, 201, 202, 206, 206, 207, 213, 218, 228, 230, 239, 239, 241, 245, 253, 256, 256, 258, 268, 268, 269, 270, 271, 271, 275, 278, 278, 280, 283, 294]}, "(ζ, ζ, 0)": {"ζ = 0": [0, 0, 0, 111, 111, 126, 126, 145, 146, 146, 164, 165, 165, 172, 172, 189, 190, 190, 194, 194, 195, 195, 200, 208, 215, 215, 219, 219, 224, 224, 226, 233, 233, 234, 271, 271, 273, 273, 273, 273, 279, 282, 284, 284, 289, 289, 292, 299], "ζ = 1/3*": [130, 130, 136, 148, 148, 148, 167, 174, 176, 176, 179, 180, 180, 181, 184, 186, 186, 196, 196, 210, 210, 214, 215, 216, 216, 221, 230, 230, 238, 244, 244, 251, 251, 257, 258, 258, 259, 265, 268, 268, 271, 273, 273, 274, 274, 278, 283, 283], "ζ = 1/2": [113, 117, 118, 121, 154, 163, 163, 170, 175, 178, 180, 180, 183, 186, 187, 193, 194, 195, 196, 201, 202, 206, 206, 207, 213, 218, 228, 230, 239, 239, 241, 245, 253, 256, 256, 258, 268, 268, 269, 270, 271, 271, 275, 278, 278, 280, 283, 294]}, "(0, 0, ζ)": {"ζ = 0": [0, 0, 0, 111, 111, 126, 126, 145, 146, 146, 164, 165, 165, 172, 172, 189, 190, 190, 194, 194, 195, 195, 200, 208, 215, 215, 219, 219, 224, 224, 226, 233, 233, 234, 271, 271, 273, 273, 273, 273, 279, 282, 284, 284, 289, 289, 292, 299], "ζ = 1/4*": [33, 33, 70, 93, 93, 139, 139, 151, 151, 158, 162, 162, 166, 173, 173, 182, 182, 182, 188, 192, 192, 200, 202, 202, 207, 213, 213, 220, 220, 222, 230, 230, 235, 247, 270, 273, 273, 276, 276, 282, 283, 283, 284, 287, 287, 290, 292, 298], "ζ = 1/2": [65, 65, 65, 65, 134, 134, 153, 153, 153, 153, 163, 163, 163, 163, 172, 172, 181, 181, 186, 186, 186, 186, 209, 209, 209, 209, 216, 216, 224, 224, 224, 224, 245, 245, 278, 278, 278, 278, 282, 282, 282, 282, 282, 282, 291, 291, 295, 295]}}, "density_of_states": {"bin_width_cm-1": 20, "percent_of_modes": [0, 0, 0, 1, 1, 2, 4, 7, 12, 14, 13, 11, 7, 18, 9, 1]}, "mean_frequency_cm-1": 214, "mean_frequency_by_element_cm-1": {"Ti": 230, "Ni": 208}, "debye_temperature_of_the_mean_frequency_K": 410, "widest_gap_cm-1": 0, "zero_point_energy_meV_per_atom": 39.7, "vibrational_free_energy_meV_per_atom": {"50 K": 40, "100 K": 38, "200 K": 26, "298 K": 3, "600 K": -108, "1000 K": -314}, "vibrational_entropy_J_per_K_mol_atoms": {"50 K": 0.9, "100 K": 6.0, "200 K": 17.6, "298 K": 26.2, "600 K": 42.8, "1000 K": 55.4}, "isochoric_heat_capacity_J_per_K_mol_atoms": {"50 K": 3.1, "100 K": 12.2, "200 K": 20.4, "298 K": 22.7, "600 K": 24.4, "1000 K": 24.7}, "isochoric_specific_heat_at_298_K_J_per_g_K": 0.406, "mean_on_site_force_constant_N_per_m": {"Ti": 157, "Ni": 159}, "rms_displacement_along_one_axis_at_298_K_Å": {"Ti": 0.065, "Ni": 0.064}, "rms_displacement_along_one_axis_at_0_K_Å": {"Ti": 0.041, "Ni": 0.039}, "rms_displacement_by_axis_at_298_K_Å": {"Ti": {"c": 0.066, "perpendicular to c": 0.064}, "Ni": {"c": 0.064, "perpendicular to c": 0.064}}}, "measured": ["Measured: heat capacity 93.5 J/(mol K) (298 K).", "Measured: heat capacity 23.38 J/(K·mol of atoms) (298 K).", "Measured: standard entropy 104.6 J/(mol K) (298 K).", "Measured: standard entropy 25 cal/(mol K) (hexagonal, 298 K)."], "ground_state": {"method": "r²SCAN", "program": "dft", "energy_above_hull_meV_per_atom": 0, "magnetic_order": "none"}, "notes_on_the_results": {"notes": ["The zone's boundary is listed only where a wave doubles the cell. The softest mode there has 80% of its kinetic energy on Ni and 20% on Ti, and moves the atoms mostly perpendicular to c.", "The spectrum has no gap wider than 6 cm⁻¹."]}, "run_times": {"this_property": ["r²SCAN single point (16 atoms, 384 k-points): 26 s on 4 vCPUs (AMD EPYC).", "r²SCAN single point, 57 runs: from 39 s (16 atoms, 384 k-points) to 8.6 min (64 atoms, 96 k-points) on 16 vCPUs (AMD EPYC), summing to 4.3 h.", "phonopy, phonon spectrum and thermal properties from given force constants (16 atoms): 2 s on 4 vCPUs (AMD EPYC).", "phonopy, phonon density of states from given force constants (16 atoms): 2 s on 4 vCPUs (AMD EPYC).", "phonopy, phonon dispersion from given force constants (16 atoms): 1 s on 4 vCPUs (AMD EPYC).", "Together these used 69 vCPU-hours."]}}